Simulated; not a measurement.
{"material": "amorphous Si₆₅H₁₉N₁₆ at 2.004 g/cm³", "nominal_atomic_percent": {"H": 19.0, "N": 16.0, "Si": 65.0}, "how_its_cells_were_made": "Learned potentials (NEPs) cooled 6 melts of about 114 atoms (starting temperature 3000 to 3400 K) at 6.5 to 28 K/ps, at the stated density. Of several coolings of each, the amorphous one of lowest energy was annealed by the learned potential PET-MAD. The amorphous ones were 6 from NEP89. VASP, in r²SCAN+rVV10 without spin, then relaxed each glass's atoms at 0 K. Springs hindered gas molecules from forming while it was hot. The density is an input. So fast a quench leaves far more dangling bonds than a real film has, and the composition may really crystallise or unmix.", "cell": "Number 4 of 6. One cell's values scatter about the glass's.", "atoms_in_the_cell": {"H": 22, "N": 18, "Si": 74}, "structure": {"method": "A learned potential's quench, last relaxed in r²SCAN+rVV10 by our DFT code.", "cubic_cell_side_angstrom": 12.492, "positions_angstrom": {"H": [[5.75, 8.28, 0.32], [6.57, 8.72, 6.88], [9.91, 0.41, 1.7], [8.21, 10.0, 0.87], [4.8, 10.21, 2.49], [10.95, 10.47, 1.91], [12.43, 10.32, 3.93], [4.11, 12.26, 5.35], [3.46, 11.58, 0.9], [6.99, 11.89, 1.72], [3.51, 1.54, 3.31], [9.73, 11.17, 6.97], [12.26, 0.82, 1.46], [11.78, 10.25, 6.18], [2.33, 10.4, 5.82], [10.84, 0.43, 6.75], [4.63, 7.57, 7.4], [2.54, 1.95, 9.14], [1.34, 0.54, 3.18], [8.81, 9.14, 7.84], [10.22, 11.1, 4.54], [11.77, 10.96, 7.65]], "N": [[8.47, 12.32, 12.09], [6.25, 9.45, 9.47], [6.81, 12.29, 9.89], [3.14, 12.04, 0.04], [3.56, 9.42, 11.64], [5.77, 5.45, 3.61], [7.18, 11.19, 7.49], [0.33, 1.74, 7.83], [2.25, 12.04, 8.14], [9.32, 11.07, 9.56], [2.85, 1.73, 6.53], [4.95, 0.43, 7.75], [4.23, 9.85, 1.74], [4.2, 11.38, 9.97], [1.35, 10.99, 10.64], [11.99, 11.43, 8.54], [6.04, 10.69, 12.07], [4.47, 10.27, 7.36]], "Si": [[4.94, 9.5, 0.21], [2.23, 1.55, 2.54], [0.87, 8.19, 1.52], [3.48, 4.79, 7.98], [7.72, 2.33, 8.06], [3.26, 9.39, 6.42], [11.38, 4.51, 5.51], [1.25, 5.2, 8.76], [10.95, 10.56, 9.91], [10.07, 4.26, 9.68], [8.67, 4.55, 1.06], [0.15, 7.25, 8.3], [11.44, 0.74, 8.07], [0.2, 6.96, 3.48], [6.61, 0.23, 8.2], [3.92, 3.06, 12.16], [4.66, 6.58, 11.01], [11.29, 8.08, 10.11], [6.7, 7.83, 10.09], [1.99, 1.25, 7.95], [1.99, 8.71, 8.34], [0.74, 7.47, 11.64], [8.76, 10.62, 7.93], [3.97, 6.55, 0.87], [11.2, 6.66, 6.59], [7.76, 2.53, 1.89], [1.46, 3.76, 2.47], [8.47, 12.4, 10.38], [3.2, 8.48, 2.22], [4.55, 4.29, 10.12], [11.25, 10.07, 4.8], [2.54, 1.16, 0.26], [5.83, 6.7, 4.8], [2.5, 3.42, 6.29], [9.84, 1.76, 9.53], [9.34, 5.72, 7.8], [11.54, 4.32, 11.58], [1.11, 5.19, 11.16], [11.98, 4.78, 3.11], [10.88, 2.07, 11.71], [3.02, 11.01, 11.19], [0.17, 0.82, 0.02], [11.54, 9.53, 0.91], [6.09, 9.82, 7.73], [9.0, 7.28, 11.01], [8.0, 2.77, 5.79], [0.33, 3.48, 7.25], [5.2, 6.22, 7.06], [9.18, 1.12, 0.6], [1.22, 10.88, 8.91], [9.04, 4.79, 5.66], [7.73, 1.28, 3.98], [2.7, 4.52, 4.27], [7.44, 11.21, 0.48], [6.82, 4.13, 9.56], [1.95, 6.56, 5.14], [4.38, 0.98, 6.18], [5.9, 5.74, 1.87], [5.59, 3.4, 1.36], [5.85, 2.3, 4.96], [4.87, 3.95, 3.63], [8.07, 6.65, 1.99], [2.5, 4.71, 0.54], [7.1, 6.19, 8.43], [8.41, 6.72, 4.33], [12.37, 11.12, 11.69], [2.87, 8.12, 10.62], [3.93, 11.64, 8.3], [3.77, 7.99, 4.53], [9.91, 7.58, 0.7], [10.83, 5.35, 1.08], [8.36, 4.89, 11.2], [5.85, 10.93, 10.39], [10.64, 7.8, 4.62]]}}, "density": {"method": "It's an input.", "g_per_cm3": 2.0}, "pressure": {"method": "The static pressure at that density, in r²SCAN+rVV10 by our DFT code.", "known_error": "It was within 1.5 GPa of VASP's in 19 films. It depends on the quench, and isn't a prediction of a deposited film's stress.", "gpa": -2.3}, "thermal_conductivity": {"method": "Calculated by the harmonic theory of Allen and Feldman, in r²SCAN+rVV10 without spin, by our plane-wave PAW DFT code. That relaxed the cell's atoms again at its volume, to 0.003 eV/Å, and found its force constants by perturbation theory, at 500 eV and the k-point (¼, ¼, ¼). They were interpolated to 4×4×4 wavevectors. The long-ranged forces of the Born charges are left out in this cell, where the filled and empty levels at that k-point, which may be a defect's, lie within 0.5 eV, and the levels there are smeared by 0.05 eV. A mode's diffusivity sums its couplings to the others by the heat flux, and we gave that sum's delta function a Gaussian's standard deviation of 1.2 meV, which is four spacings of the lower half of the modes. The modes have Bose–Einstein statistics, and the structure is frozen at every temperature. Anharmonicity, the long free paths of sound waves, any electrons' heat and a film's interfaces are left out.", "known_error": "It failed its check, and can read far too low. For 17 films of silicon nitride, silicon and carbon at room temperature, it gave a median 0.7 of the measured value, and 0.4 to 1.0 for eight in ten. It told them apart no better than one constant does. Hydrogenated silicon came out at a third of the measured value, and a bulk diamond-like carbon at under a tenth. Three carbon films read 0.8 to 1.5 at room temperature, and 0.4 to 0.9 at 100 K.", "cautions": ["Some of these results are doubtful; see the notes after them."], "at_300_k_w_per_m_k": 0.554, "along_x_y_and_z_at_300_k_w_per_m_k": [0.675, 0.467, 0.52], "by_temperature_w_per_m_k": {"100 K": 0.328, "150 K": 0.432, "200 K": 0.493, "250 K": 0.53, "300 K": 0.554, "400 K": 0.582, "500 K": 0.596, "600 K": 0.605}, "notes_on_the_results": {"cautions": ["In this cell, halving or doubling the Gaussian changes the value at 100 K by 11%."]}}, "run_times": ["r²SCAN+rVV10 relaxation, perturbation theory and Allen–Feldman sums in our DFT code (114 atoms): 1,717 s on 16 vCPUs (AMD EPYC)."]}